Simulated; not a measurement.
{"formula": "Al5C3N", "space_group": "P6_3mc", "property": "barrier to an ion's migration", "of": {"ion": "Al", "charge": 3, "mechanism": "interstitial", "path": "the easiest"}, "method": {"name": "HSE06 in a supercell, on paths from nudged elastic bands in the learned potential PET-MAD", "program": "The DFT code, with UPET 0.3.1 and ASE 3.30 for the paths", "known_error": "In our tests on 21 barriers of charged defects in insulators, nearly all of them vacancies, HSE06 missed the measured one by 0.16 eV on average and was too low in 17, where r²SCAN missed by 0.13 eV; none of those had a charge of over 2, for which supercells err more."}, "notes": ["The barrier is the least energy, above the lowest form of one isolated interstitial, at which the hops that were found join into an endless path. The energy to make the interstitial, its binding to other defects, and zero-point motion are left out.", "The supercell has 126 atoms and repeats every 8.7 Å, with the crystal's lattice held. The interstitial is made by adding Al³⁺, against a uniform background charge, so no polaron goes with it. A real interstitial may take a lower charge than that. The lattice is r²SCAN's, and HSE06's own could give another barrier. The potential has no notion of charge, so its own energies may be those of another charge.", "The potential's own figures, the hops' lengths and the size corrections come from structures that the learned potential PET-MAD relaxed and DFT didn't. The potential was trained on r²SCAN, and has no notion of charge.", "Each energy has its own size correction, for the strain between the defect and its periodic copies, which the potential finds in a cell of 252 atoms. The nearest copies lie hardly farther off in the larger cell, so it shows only part of the strain. By a sum over point charges, the charge's interaction with its copies makes the barrier too high by about 1.8 eV divided by the static permittivity, which wasn't calculated.", "HSE06 samples the supercell's whole zone with one special k-point.", "An element's sites are numbered in the order in which the structure lists them.", "The search follows a limited number of forms and hops, and can miss a lower path.", "Fixed settings of the search for hops, unless a run says otherwise: BFGS relaxes the defect's forms to 0.015 eV/Å or for 150 steps, whichever comes first. Each hop is first relaxed halfway along, in up to 5 of the roomiest ways past the atoms in between. Only hops that may bear on a barrier, and a few more, get a band, by one of those ways. Another way gets one only if its middle lies below that band's top, so a lower way can be missed. A band starts with 5 to 9 images between its ends, and has springs of 1 eV/Å² and the improved tangent. FIRE moves it to 0.3 eV/Å or for 25 steps, and then, with its top image climbing and looser limits for the others, to 0.04 eV/Å or for 80 steps. A band that passes a resting place is split there. A top image that hasn't settled is then moved on its own, by BFGS. A hop is given up if its ends relax to other places, if over 0.12 eV/Å is left on its top image, or if an atom jumps over 2.2 Å between images. In a larger cell BFGS relaxes each form and saddle to 0.01 eV/Å or for 110 steps, with a saddle kept from moving along its unstable mode, or along its band if none is found. It counts as lost there if its fastest atom's distance to one of its 4 nearest neighbours changes by over 0.3 Å. Any band still running 120 minutes into the search is stopped, and so is any relaxation at 180 minutes.", "Fixed settings of the denser bands in PET-MAD: up to 12 hops that still have no saddle, and may decide the easiest path or the barrier that was asked for, get such bands from two starts, and keep the lower. Those have 7 to 35 images between their ends, whatever number the run has set, and springs of 5 eV/Å². FIRE moves them whole for up to 250 steps, and only then do their top images climb, by BFGS. They are given up 220 minutes into the search, and in this potential the search's other two limits on time are 180 minutes longer than usual.", "Fixed settings of DFT's correction of a hop: it takes up to 10 quasi-Newton steps, which start from the potential's force constants and move no atom over 0.2 Å. They end once the next is predicted to change the energy by under 0.02 eV, or 0.06 after the last that is allowed, and that change is added. A saddle whose first forces reach 0.15 eV/Å (rms) is also tested by a step off it, if any step is left. HSE06 takes its own such steps after the semilocal functional's, from that one's geometry and force constants wherever it has settled the cell.", "The remaining notes are on the crystal's structure and ground state.", "A real form can lie above another if it is made at high pressure or temperature. DFT can also misrank two forms, as r²SCAN puts rutile above anatase, and hcp Co above bcc.", "The gap in r²SCAN is typically 20 to 30% too narrow, by our tests."], "caution": "The crystal's structure or ground state is in some doubt; see the notes after the results.", "structure": {"cell": {"a": 3.289, "c": 21.682}, "sites": [["Al", "2a", 0, 0, 0], ["Al", "2a", 0, 0, 0.1883], ["Al", "2b", "1/3", "2/3", 0.0846], ["Al", "2b", "1/3", "2/3", 0.3028], ["Al", "2b", "1/3", "2/3", 0.8946], ["C", "2a", 0, 0, 0.0985], ["C", "2a", 0, 0, 0.3455], ["C", "2b", "1/3", "2/3", 0.9817], ["N", "2b", "1/3", "2/3", 0.218]], "relaxed_in": "r²SCAN", "starting_structure": "a measured one from the Crystallography Open Database"}, "values": {"barrier_eV": 0.77, "path_crosses_the_crystal": "in the ab plane", "hops_calculated_in_DFT": [{"between": "form A and form A", "atoms_move_by_Å": [2.34, 2.34], "saddle_above_the_lowest_form_eV": 0.77}], "neighbours_of_the_ion_that_moves_farthest": {"at_the_limiting_saddle": "2 C at 1.92 to 2.11 Å, 1 more C at 2.29 Å and 6 Al at 2.57 to 2.75 Å", "nearest_other_atom_there": "C at 2.64 Å", "nearest_C_there_had_they_not_moved": "1.84 to 2.18 Å", "nearest_C_when_it_is_on_its_lattice_site": "4 at 1.89 to 2.18 Å"}, "size_correction_in_the_barrier_eV": -0.01, "by_the_learned_potential_alone": {"barrier_eV": 0.75, "energies_along_the_limiting_hop_without_size_correction_eV": [0.0, 0.31, 0.72, 0.76, 0.68, 0.73, 0.7, 0.31, 0.0], "limiting_hop_bows_by_Å": 0.2}}, "ground_state": {"method": "r²SCAN", "program": "dft", "energy_above_hull_meV_per_atom": 55, "magnetic_order": "none"}, "notes_on_the_results": {"notes": ["As the potential relaxes it, without DFT, the interstitial can rest in several forms. Form A is at (0.33, 0.67, 0.46), with 3 C at 1.88 Å and 6 Al at 2.38 to 2.52 Å. Form B, which is 0.15 eV higher, is a pair of Al atoms 2.41 Å apart, in place of one on a site of Al1. Form C, which is 0.19 eV higher, is at (0.67, 0.33, 0.13), with 3 C at 1.91 Å, 3 N at 2.69 Å and 6 Al at 2.39 to 2.50 Å.", "In the potential, and before any correction for the cell's size, the limiting hop has a resting place on the way, 0.08 eV below the saddle.", "For comparison, r²SCAN by the DFT code puts the limiting saddle 0.76 eV above the same form of the interstitial, with the same correction for the cell's size, where HSE06 has 0.77.", "On the interstitial as r²SCAN had relaxed it, HSE06 found forces of 0.06 eV/Å (rms), for which the change from relaxing, under 0.02 eV, was only estimated. On the saddle as r²SCAN had relaxed it, HSE06 found forces of 0.08 eV/Å (rms), and took 1 step, which moved atoms by up to 0.05 Å.", "Of 26 candidate hops, the potential has a finished band for 9. The search dropped 1 of the 26 beforehand, for lying over about 5 eV halfway or for sliding to another resting place. With no correction for the cell's size, it has the limiting hop's top at 0.76 eV. The lowest hops that this calculation left to the potential are one from form B to form B, in which 2 atoms move together, by 0.81 and 0.81 Å, with its top at 0.27 eV; one from form B to form B, of 2.70 Å along a, at 0.99 eV; one from form A to form B, in which 2 atoms move together, by 1.86 and 0.81 Å, at 1.06 eV. Those with no finished band include one from form B to form B, in which 4 atoms move, by 2.28, 2.28, 0.81 and 0.81 Å, whose roughly relaxed middle lies at 1.04 eV.", "In the supercell the potential has 0.76 eV for the saddle that limits its own easiest path, and on the same structures, with no atom moved, a second potential, PET-OMat, has 0.70 eV.", "The remaining notes are on the crystal's structure and ground state.", "Another structure of this formula, one from the Materials Project in space group P6_3/mmc, lies 9 meV per atom below the crystal."]}, "run_times": {"this_property": ["HSE06 single point, 4 runs: from 8 s (18 atoms, 36 k-points) to 2.4 min (127 atoms, 1 k-point, charged cell) on 16 vCPUs, summing to 3.8 min.", "r²SCAN single point (18 atoms, 36 k-points): 10 s on 4 vCPUs (Intel Xeon).", "r²SCAN single point, 5 runs (127 atoms, 1 k-point, charged cell): 6 to 18 s each on 16 vCPUs, summing to 52 s.", "The learned potential PET-MAD, relaxations and nudged elastic bands for an interstitial's hops, then single points of the smaller cell in PET-OMat (127 atoms, at least 9 paths, minima and saddles relaxed again with 253 atoms): 26 min on 16 vCPUs (AMD EPYC).", "The learned potential PET-MAD, finite-difference Hessian to precondition DFT's steps, 2 runs (127 atoms): 4.5 to 4.7 min each on 4 vCPUs (AMD EPYC).", "Together these used 8.8 vCPU-hours."]}}